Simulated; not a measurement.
{"formula": "PtSb2", "space_group": "Pa-3", "property": "sound speeds, the Debye temperature, and rough estimates of the thermal conductivity", "method": {"name": "Christoffel's equation for sound, starting from the crystal as relaxed in r²SCAN", "program": "dft", "run_in": "r²SCAN", "by_quantity": ["Debye temperature, longitudinal speed of sound, transverse speed of sound: r²SCAN, from the elastic constants"], "in_general": "The elastic constants, from strained cells in the ground state's own method, give the speeds and the Debye temperature. Cahill's model gives the conductivity of a glass, and Slack's formula a rough one for the crystal, with no scattering calculated and the anharmonicity guessed from Poisson's ratio. In our test on 51 measured crystals, with r²SCAN's elastic constants, Slack's was typically off by a factor of 2.6, either way. The ground state's own program gives the stresses. Our own scripts fit the elastic constants to them, and apply the published formulas."}, "structure": {"cell": {"a": 6.504}, "sites": [["Pt", "4a", 0, 0, 0], ["Sb", "8c", 0.3754, 0.3754, 0.3754]], "relaxed_in": "r²SCAN", "starting_structure": "a measured one from the Crystallography Open Database"}, "values": {"longitudinal_sound_speed_of_a_polycrystal_in_km/s": 4.47, "shear_sound_speed_of_a_polycrystal_in_km/s": 2.58, "Debye_mean_of_the_sound_speeds_in_km/s": 2.85, "highest_sound_speed_in_any_direction_in_km/s": 4.81, "lowest_sound_speed_in_any_direction_in_km/s": 2.33, "acoustic_impedance_of_a_polycrystal_in_MRayl": 47.3, "Debye_temperature_from_the_elastic_constants_in_K": 298, "least_lattice_thermal_conductivity_at_300_K_by_Cahill's_model_in_W/(m_K)": 0.62, "lattice_thermal_conductivity_at_300_K_by_Slack's_formula_in_W/(m_K)": null}, "notes_on_the_results": {"notes": ["Sound, from the elastic constants by the DFT code's r²SCAN: in a polycrystal 4.47 km/s lengthwise and 2.58 in shear, from a bulk modulus of 117 GPa, a shear modulus of 70.5 GPa and a density of 10.59 g/cm³. Its acoustic impedance is 47.3 MRayl.", "The three waves' speeds in km/s are 4.81, 2.33 and 2.33 along a. Over all directions they range from 2.33 to 4.81.", "Debye temperature: 298 K, from a mean speed of 2.85 km/s, which is over the single crystal's directions and weights the slowest waves most.", "Cahill's model gives 0.62 W/(m K) at 300 K for the conductivity that its lattice would have as a glass, which is roughly the least that it could have.", "In r²SCAN it is a metal, whose electrons carry and scatter heat, so Slack's estimate is left out."]}, "run_times": {"this_calculation": ["r²SCAN relaxation in a fixed cell for the elastic constants, 2 runs (12 atoms, 11×11×11 k-mesh, 4 steps): 3.1 to 3.4 min each on 16 vCPUs (AMD EPYC)."]}}